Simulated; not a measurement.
{"step": "RhCl3* + H* → RhCl2* + HCl*", "face": "RhAl(110)", "about": "Part of a network of reactions for the thermal atomic layer deposition of RhAl on itself. The slab was cut from the crystal at rev-vdW-DF2's lattice (a = 2.990 Å), and is 6.4 Å thick, with its lowest 50% of atoms held and Al and Rh outermost. In rev-vdW-DF2 it had the lowest surface energy of 8 endings of 5 low-index faces that aren't polar, each in its smallest cell, at chemical potentials midway between those of the film's equilibria with its two neighbouring solids. In rev-vdW-DF2's tests of this slab with Cl, CO and an adatom, a finer k-mesh than the energies' moved an energy of adsorption by up to 0.04 eV (2.3%), a wider cell (where the site was the same) by 0.009 eV (0.5%), and more held layers by 0.06 eV (3.7%), where the percentages are of those energies' mean size.", "method": "Plane-wave PAW DFT in our DFT code. rev-vdW-DF2 made the structures and vibrations, from starts that learned potentials proposed, and r²SCAN+rVV10, optB88-vdW and RPBE are single points on those structures. optB88-vdW is close kin to rev-vdW-DF2, so their agreement shows little, and RPBE has no dispersion, so it binds large fragments too weakly. A star marks what is adsorbed. Each fragment is alone in its cell on a clean face, where a film that grows is crowded and rough. Energies are electronic, with no zero-point energy unless they say so. The slab is Al32Rh32, with its lowest 32 atoms held, in a cell of 1.01 nm² by 22.5 Å, with a dipole correction. Its k-mesh is 2×2 shifted for structures and 3×3 for energies, which are extrapolated from a Gaussian smearing of 0.2 eV. Each energy had a search for lower electronic states. rev-vdW-DF2's also tested for a magnet, and the other methods have spin only where it found one. Wavenumbers are with the slab held still, so by the reduced mass the stretch of a bond to one of its atoms is too low, by up to about half where that atom is much the lighter. Reactants and products are each at their lowest found, and apart, from runs that aren't among those timed here. For a metal complex that any cycle doses, a whole silane, H2, O2, O3 and N2O, that is only among the forms in which it lands from the gas. Atoms count as bonded within 1.22 times the sum of their covalent radii plus 0.1 Å, and hollows of different stacking aren't told apart.", "search": "The learned potential PET-MAD began 36 scans and 80 guesses with the bonds half made, and refined the lowest. Another learned potential climbed from 32 copies of the lowest tops. DFT tried 2 of the lowest paths, and a lower one may exist. Moves between sites and conformers are taken to be faster than the step. One calculator jumped between all these structures, which is the likely cause of any warning on its trajectory's energy.", "known_errors": ["Against 15 barriers of small molecules on Ru, Rh, Ir and NiAl, derived from measurements (three are those of functionals that match molecular beams, one of them RPBE), the mean absolute error was 0.41 eV (46% of the mean size) in rev-vdW-DF2, 0.50 (55%) in r²SCAN+rVV10, 0.35 (39%) in optB88-vdW and 0.16 (18%) in RPBE. On average rev-vdW-DF2 put the 7 from the gas 0.56 eV (77%) too low, the 5 splittings on the surface 0.29 eV (31%) too low and the 3 recombinations 0.28 eV (22%) too high. In rev-vdW-DF2, 29 differences between them of over 0.2 eV (0.87 on average) were 58% off, and 86% had the right sign. So rev-vdW-DF2 missed our pass mark (0.2 eV and 25%, with differences under 50% off and 85% right in sign). RPBE met it. Trends between faces are barely tested. No measured case had a halogen, a precursor or a large ligand, or was on Mo or a silicide.", "In all 26 whole reactions that were checked against tabulated enthalpies (of metal halides, carbonyls and RuO₄), all four methods put the way from the gaseous precursor to the film too far uphill, by a mean 1.6 to 1.9 eV a molecule (47% to 57% of the mean size). Their spread doesn't show this error, and how it's shared among the steps is unknown.", "A random 162 steps were searched again on PET-MAD alone, about three times as hard and from another seed. In rev-vdW-DF2 its top was over 0.1 eV lower (about 14% of a typical barrier) in 24, and that much higher in 11. Only 10 of the lower ones were converged saddles that lead to the products, and those were at most 0.5 eV lower.", "As a test of the program alone, VASP made r²SCAN+rVV10 single points on the same structures for 1099 steps of smaller fragments without spin. Its barriers differed from our DFT code's by a mean 0.004 eV (0.6% of their mean size), and by at most 0.03."], "outcome": "On the lowest proposed path DFT couldn't converge this step's saddle, so the barrier is only an estimate, which may be too high or too low. The top is no stationary point: DFT relaxed it with its reacting coordinates held where PET-MAD's path was highest, and with springs on any other bond within the adsorbate that was about to part. ", "reaction_energy_eV": {"rev-vdW-DF2": 0.59, "r²SCAN+rVV10": 0.86, "optB88-vdW": 0.53, "RPBE": 0.2, "range": "0.66 eV, 121% of their mean size (0.33 eV without RPBE)", "signs": "agree"}, "in_rev-vdW-DF2": {"apart": {"RhCl3*": "Rh to 2 Al and 1 Rh; Cl to 1 Rh; Cl to 1 Al and 1 Rh (×2)", "H*": "H to 1 Al and 2 Rh", "RhCl2*": "Rh to 2 Al and 2 Rh; Cl to 1 Rh (×2)", "HCl*": "no bond to the slab"}, "at_the_top": {"bonds_to_the_slab_Å": {"Rh1–Al(s)": [2.35, 2.36], "Rh1–Rh(s)": [2.81, 2.81], "Cl2–Rh(s)": [2.48], "Cl4–Rh(s)": [2.48]}, "own_bonds_Å": {"Rh1–Cl2": 2.32, "Rh1–Cl4": 2.32, "Cl3–H5": 1.38}, "bader_charge_e": -1.56, "bader_charges_e": {"Rh1": -0.59, "Cl2": -0.43, "Cl3": -0.35, "Cl4": -0.43, "H5": 0.25}, "work_function_eV": {"clean": 5.05, "with_it": 5.51}, "d_band_centre_of_the_bonded_atoms_when_clean_eV": -1.61, "largest_move_of_a_slab_atom_Å": 0.12, "wavenumbers_cm-1": "12 30 43 63 67 84 141 169 172 173 262 306 428 506 1879", "structure_Å": "Rh1 0.00 0.00 1.68; Cl2 1.80 -1.29 2.38; Cl3 2.76 2.97 3.06; Cl4 -1.82 1.27 2.37; H5 3.35 2.27 2.03; Al(s) 0.92 1.30 -0.06; Al(s) -0.91 -1.29 -0.07; Rh(s) 1.78 -1.24 -0.10; Rh(s) -1.77 1.26 -0.10"}}, "run_times": ["a search for a fragment's poses with the learned potential PET-MAD (68 atoms): 1,139 s on 16 vCPUs (Intel Xeon).", "a search for a step's saddles with the learned potential PET-MAD (69 atoms): 1,992 s on 16 vCPUs (AMD EPYC).", "rev-vdW-DF2 search for a saddle and its ends in our DFT code, with the learned potential PET-MAD choosing the steps (69 atoms): 1,825 s on 16 vCPUs (AMD EPYC).", "rev-vdW-DF2 relaxation of a slab in our DFT code (64 atoms): 21 s on 16 vCPUs (AMD EPYC).", "rev-vdW-DF2 single point on a slab in our DFT code, with a search for lower electronic states, 3 runs (64 to 69 atoms): 12 to 139 s each on 16 vCPUs (AMD EPYC).", "r²SCAN+rVV10 single point on a slab in our DFT code, with a search for lower electronic states, 2 runs (64 to 69 atoms): 55 to 81 s each on 16 vCPUs (AMD EPYC, Intel Xeon).", "optB88-vdW single point on a slab in our DFT code, with a search for lower electronic states, 2 runs (64 to 69 atoms): 19 to 51 s each on 16 vCPUs (AMD EPYC).", "RPBE single point on a slab in our DFT code, with a search for lower electronic states, 2 runs (64 to 69 atoms): 16 to 20 s each on 16 vCPUs (AMD EPYC).", "searches for saddles and their ends with a learned potential, and not DFT (69 atoms): 23 s on one shared H100.", "rev-vdW-DF2 force constants of an adsorbate by finite differences in our DFT code (69 atoms): 280 s on 16 vCPUs (AMD EPYC)."]}